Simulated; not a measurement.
{"material": "amorphous Hf₀.₈Ti₀.₂O₂ on monolayer MoS₂", "family": "amorphous insulators on monolayer channels", "design": {"channel": "MoS2", "host": "Hf", "guest": "Ti", "share": 0.2, "nitrogen": 0}, "what": "one cell of amorphous Hf₀.₈Ti₀.₂O₂", "formula": "Hf28Ti7O70", "method": "Quenched from the melt with the learned potential PET-MAD, which also gave the vibrations, and relaxed with its cell in r²SCAN (our DFT code). The gap with vibrations is from one snapshot, so its difference from the gap at rest is noisy. A gap is at Γ. It passes over one filled level for every 20 anions, and up to as many empty ones that are spread over fewer than ten atoms. The optical permittivity is from r²SCAN in VASP.", "check_against_measurements": {"summary": "This method failed its check, against 20 barriers for holes by photoemission on MoS₂ and WS₂ of one or more layers. A change of insulator was 1.31 eV off (root mean square), where 0.5 was allowed and predicting no change gives 1.28. The values were 1.0 eV off, and the worst, one each of TiO₂ and ZnO, 2.5 eV. Three changes of channel on silica were 0.95 eV off, against 0.57. Six conduction edges by internal photoemission were from 0.4 eV too low to 1.4 eV too high. These figures are from before hydrogen was tethered to the anions in the melt. The channel's gap, which the barrier for electrons subtracts, is unchecked, as are the density, the permittivity and the bonds.", "properties": {}}, "caveats": ["By our own rule, a cell is partly crystallised if its cations' strongest Bragg peak is over half a perfect crystal's. Glassy ones have 0.15 to 0.4 of it, and some lie between.", "The hybrid's gaps of these glasses can miss those of real films by about 2 eV either way. Silica's is 9.9 eV against a measured 8.9 (Afanas'ev and Stesmans, 2000)."], "quench_ps": 13.8, "partly_crystallised": false, "density_g_cm3": 7.576, "optical_permittivity_zz": 4.064, "gap_ev": {"r2scan": 3.82, "hse06": 5.071, "dielectric_dependent_pbe0": 5.806, "dielectric_dependent_pbe0_with_vibrations": 5.443}, "cations": {"Hf": {"anions_around": 6.607, "median_bond_angstrom": 2.114}, "Ti": {"anions_around": 5.286, "median_bond_angstrom": 1.942}}, "largest_force_left_ev_angstrom": 0.029, "structure_from_learned_potential": {"lattice_angstrom": [[11.308, 0.0, 0.0], [0.0, 11.308, 0.0], [0.0, 0.0, 11.308]], "sites_fractional": [["O", 0.8045, 0.9004, 0.5148], ["Hf", 0.6216, 0.5673, 0.7041], ["Hf", 0.3435, 0.6659, 0.1397], ["O", 0.2988, 0.3254, 0.6907], ["Hf", 0.2757, 0.5943, 0.5547], ["O", 0.969, 0.3102, 0.6143], ["O", 0.856, 0.2625, 0.8501], ["Hf", 0.698, 0.4848, 0.4074], ["O", 0.1068, 0.9822, 0.6033], ["O", 0.7337, 0.7197, 0.7179], ["Hf", 0.4134, 0.002, 0.6476], ["O", 0.3146, 0.8797, 0.5584], ["O", 0.6857, 0.6494, 0.4897], ["Hf", 0.8637, 0.4097, 0.7172], ["O", 0.5308, 0.8387, 0.4385], ["O", 0.303, 0.7458, 0.9777], ["O", 0.3003, 0.4856, 0.2015], ["O", 0.2728, 0.6768, 0.7187], ["O", 0.4913, 0.3419, 0.1644], ["Hf", 0.3208, 0.3812, 0.0361], ["O", 0.6658, 0.2112, 0.0364], ["O", 0.2793, 0.2355, 0.1421], ["Hf", 0.4622, 0.3025, 0.7659], ["O", 0.5548, 0.8948, 0.7036], ["O", 0.3443, 0.2603, 0.3587], ["O", 0.3473, 0.964, 0.2915], ["O", 0.1585, 0.2889, 0.4826], ["Ti", 0.3271, 0.282, 0.5263], ["O", 0.3582, 0.6828, 0.4013], ["O", 0.6149, 0.9455, 0.9369], ["O", 0.4152, 0.5494, 0.0233], ["Hf", 0.8156, 0.7174, 0.2036], ["Ti", 0.2402, 0.8959, 0.93], ["Ti", 0.6323, 0.8238, 0.8112], ["O", 0.4224, 0.2736, 0.9422], ["O", 0.0876, 0.889, 0.3739], ["O", 0.4509, 0.1143, 0.7791], ["O", 0.9925, 0.4417, 0.8314], ["Ti", 0.5168, 0.6823, 0.453], ["O", 0.4746, 0.624, 0.598], ["Hf", 0.6152, 0.2242, 0.2035], ["O", 0.5278, 0.0671, 0.1406], ["O", 0.2116, 0.7413, 0.2355], ["O", 0.5375, 0.5569, 0.3425], ["O", 0.1432, 0.1016, 0.2633], ["O", 0.9589, 0.8232, 0.1793], ["Hf", 0.9958, 0.2715, 0.9887], ["Hf", 0.4243, 0.42, 0.3123], ["O", 0.7004, 0.8637, 0.2629], ["O", 0.4756, 0.7723, 0.1606], ["Hf", 0.0596, 0.6895, 0.3164], ["Hf", 0.1689, 0.8287, 0.6776], ["O", 0.8957, 0.0311, 0.3081], ["O", 0.7253, 0.4652, 0.8299], ["Hf", 0.8561, 0.1822, 0.3833], ["Ti", 0.9798, 0.9364, 0.4961], ["O", 0.7548, 0.2208, 0.5308], ["Hf", 0.5274, 0.1115, 0.9448], ["O", 0.9176, 0.5516, 0.6133], ["O", 0.4905, 0.2732, 0.5871], ["Hf", 0.3101, 0.0588, 0.1512], ["Ti", 0.6068, 0.2053, 0.4925], ["O", 0.9824, 0.813, 0.6191], ["O", 0.621, 0.2461, 0.8289], ["O", 0.7504, 0.5496, 0.2416], ["Hf", 0.0187, 0.9909, 0.1817], ["Hf", 0.1022, 0.161, 0.6096], ["O", 0.9588, 0.0995, 0.5134], ["O", 0.9754, 0.115, 0.0629], ["Hf", 0.3768, 0.6182, 0.8583], ["O", 0.7778, 0.2906, 0.2544], ["O", 0.1138, 0.8468, 0.8502], ["Hf", 0.6009, 0.8778, 0.1136], ["Hf", 0.6652, 0.9449, 0.4207], ["O", 0.9898, 0.2977, 0.3502], ["Hf", 0.027, 0.435, 0.4962], ["Hf", 0.1521, 0.3845, 0.7853], ["Hf", 0.2716, 0.8454, 0.391], ["O", 0.6986, 0.4487, 0.5987], ["O", 0.8991, 0.7215, 0.3932], ["O", 0.5527, 0.0529, 0.5293], ["O", 0.0998, 0.2083, 0.7737], ["Hf", 0.8485, 0.711, 0.5675], ["O", 0.7205, 0.7621, 0.0616], ["O", 0.3019, 0.9239, 0.7755], ["Hf", 0.1627, 0.27, 0.2829], ["O", 0.8709, 0.4626, 0.4058], ["O", 0.8519, 0.3743, 0.0477], ["O", 0.1657, 0.3155, 0.9585], ["O", 0.056, 0.3471, 0.1513], ["Hf", 0.9033, 0.4257, 0.2179], ["O", 0.3721, 0.015, 0.9875], ["O", 0.5409, 0.6976, 0.8416], ["O", 0.1162, 0.5315, 0.378], ["O", 0.1764, 0.9585, 0.0783], ["O", 0.4845, 0.4811, 0.7811], ["O", 0.6668, 0.1135, 0.3476], ["O", 0.2668, 0.4824, 0.8806], ["Ti", 0.7341, 0.3244, 0.9264], ["O", 0.9654, 0.5969, 0.1945], ["O", 0.2906, 0.1257, 0.5763], ["O", 0.1605, 0.7221, 0.5064], ["O", 0.5862, 0.3328, 0.3776], ["O", 0.3513, 0.4471, 0.4799], ["O", 0.1487, 0.4891, 0.6243]]}, "structure_after_r2scan": {"lattice_angstrom": [[11.747, 0.127, -0.261], [0.127, 10.993, -0.163], [-0.261, -0.163, 10.962]], "sites_fractional": [["O", 0.8056, 0.8843, 0.5344], ["Hf", 0.619, 0.5644, 0.7137], ["Hf", 0.359, 0.6631, 0.1737], ["O", 0.2951, 0.3166, 0.6912], ["Hf", 0.2903, 0.599, 0.5485], ["O", 0.9614, 0.2977, 0.5688], ["O", 0.8457, 0.2412, 0.8346], ["Hf", 0.6981, 0.4891, 0.378], ["O", 0.1098, 0.9601, 0.6014], ["O", 0.7296, 0.7113, 0.7178], ["Hf", 0.4132, 0.9847, 0.652], ["O", 0.3146, 0.8489, 0.5684], ["O", 0.6873, 0.6757, 0.4463], ["Hf", 0.8492, 0.3818, 0.6931], ["O", 0.5244, 0.8525, 0.4469], ["O", 0.3244, 0.7553, 0.9967], ["O", 0.3002, 0.4788, 0.2121], ["O", 0.2862, 0.6722, 0.7221], ["O", 0.4932, 0.3132, 0.172], ["Hf", 0.31, 0.3862, 0.0341], ["O", 0.6693, 0.2093, 0.0454], ["O", 0.2636, 0.2563, 0.1472], ["Hf", 0.4518, 0.3002, 0.7697], ["O", 0.5522, 0.8809, 0.7091], ["O", 0.3557, 0.2344, 0.359], ["O", 0.3399, 0.9705, 0.3116], ["O", 0.1606, 0.2879, 0.4746], ["Ti", 0.3212, 0.2639, 0.5195], ["O", 0.3637, 0.6855, 0.3804], ["O", 0.5971, 0.9471, 0.942], ["O", 0.4161, 0.5446, 0.0403], ["Hf", 0.8175, 0.7346, 0.1934], ["Ti", 0.2539, 0.9023, 0.9503], ["Ti", 0.636, 0.8189, 0.8244], ["O", 0.4147, 0.2775, 0.9471], ["O", 0.0859, 0.8922, 0.3677], ["O", 0.4445, 0.1056, 0.7858], ["O", 0.987, 0.4061, 0.8165], ["Ti", 0.5223, 0.6903, 0.4392], ["O", 0.4892, 0.6244, 0.5839], ["Hf", 0.6299, 0.2177, 0.2199], ["O", 0.5552, 0.0588, 0.1616], ["O", 0.2094, 0.741, 0.2247], ["O", 0.5319, 0.5486, 0.3247], ["O", 0.1338, 0.1277, 0.2635], ["O", 0.9575, 0.837, 0.174], ["Hf", 0.9945, 0.2797, 0.9663], ["Hf", 0.4285, 0.3994, 0.3174], ["O", 0.707, 0.8706, 0.2711], ["O", 0.4894, 0.7707, 0.1846], ["Hf", 0.0617, 0.6957, 0.2964], ["Hf", 0.1704, 0.8199, 0.6986], ["O", 0.8898, 0.0879, 0.2672], ["O", 0.7234, 0.4462, 0.8147], ["Hf", 0.8646, 0.1982, 0.4064], ["Ti", 0.976, 0.8946, 0.5017], ["O", 0.755, 0.2475, 0.5764], ["Hf", 0.519, 0.1164, 0.9617], ["O", 0.926, 0.5363, 0.6315], ["O", 0.4841, 0.2754, 0.5893], ["Hf", 0.2912, 0.0779, 0.1798], ["Ti", 0.6143, 0.2099, 0.5203], ["O", 0.9885, 0.7804, 0.625], ["O", 0.6078, 0.2375, 0.8336], ["O", 0.7497, 0.563, 0.2202], ["Hf", 0.0148, 0.0129, 0.1727], ["Hf", 0.1018, 0.1436, 0.5831], ["O", 0.9511, 0.0698, 0.5049], ["O", 0.9847, 0.1151, 0.0297], ["Hf", 0.3841, 0.6197, 0.8746], ["O", 0.7674, 0.3285, 0.2835], ["O", 0.1277, 0.8423, 0.8688], ["Hf", 0.5971, 0.8806, 0.1224], ["Hf", 0.6688, 0.9392, 0.4418], ["O", 0.9793, 0.3148, 0.3395], ["Hf", 0.0258, 0.4495, 0.4946], ["Hf", 0.1533, 0.3861, 0.7749], ["Hf", 0.2582, 0.849, 0.3936], ["O", 0.7113, 0.4879, 0.5791], ["O", 0.9188, 0.7453, 0.3979], ["O", 0.5664, 0.0559, 0.5526], ["O", 0.1019, 0.2042, 0.7444], ["Hf", 0.839, 0.6813, 0.5594], ["O", 0.7216, 0.7761, 0.0481], ["O", 0.3031, 0.9237, 0.7866], ["Hf", 0.1487, 0.3148, 0.2746], ["O", 0.8719, 0.5117, 0.4116], ["O", 0.8454, 0.3673, 0.0416], ["O", 0.1638, 0.3156, 0.9463], ["O", 0.0464, 0.3648, 0.132], ["Hf", 0.8997, 0.4386, 0.2096], ["O", 0.3713, 0.03, 0.0193], ["O", 0.5477, 0.6914, 0.8524], ["O", 0.0975, 0.5056, 0.3398], ["O", 0.1788, 0.9665, 0.0903], ["O", 0.4808, 0.4815, 0.7826], ["O", 0.6916, 0.117, 0.3812], ["O", 0.2622, 0.4931, 0.8809], ["Ti", 0.7336, 0.3058, 0.9199], ["O", 0.9543, 0.6079, 0.1753], ["O", 0.2887, 0.1059, 0.5657], ["O", 0.162, 0.6991, 0.4746], ["O", 0.5868, 0.3283, 0.3925], ["O", 0.3437, 0.4402, 0.4753], ["O", 0.1559, 0.4981, 0.6167]]}, "run_times": ["r²SCAN and HSE06 on the channel in our DFT code, 2 runs (3 to 12 atoms): 8 to 30 s each on 16 vCPUs (AMD EPYC, Intel Xeon).", "melt, quench and vibrations of the glass with PET-MAD, 6 runs (105 atoms): 1,038 to 2,885 s each on 4 vCPUs (AMD EPYC, Intel Xeon).", "r²SCAN relaxation of the glass in our DFT code, 6 runs (105 atoms): 262 to 854 s each on 16 vCPUs (AMD EPYC, Intel Xeon).", "levels of the glass in our DFT code, once with HSE06 and twice with dielectric-dependent PBE0, 6 runs (105 atoms): 416 to 771 s each on 16 vCPUs (AMD EPYC, Intel Xeon).", "melt and quench of the film with PET-MAD, 16 runs (117 atoms): 1,261 to 2,644 s each on 4 vCPUs (AMD EPYC).", "relaxation of the sheet on the film with PET-MAD and D3, 16 runs (153 atoms): 411 to 846 s each on 4 vCPUs (AMD EPYC).", "r²SCAN+rVV10 relaxation of the stack in our DFT code, 16 runs (153 atoms): 72 to 217 s each on 16 vCPUs (AMD EPYC, Intel Xeon)."]}